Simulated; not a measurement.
{"series": "Core levels of the products of the adsorption of AlEt3 on Si(100)", "what_changes": "how the surface is ended", "about": "These values are gathered from the members' own records, and the series may have further members that aren't given here. A pair of members is compared in the methods that have both. The methods disagree on it if two put it in opposite orders, each by more than any stated margin, and it's otherwise too close to tell if one is within that margin. Signs are counted likewise. A percentage is null where the mean size is within the margin. Agreement between methods doesn't show that they're right.", "quantities": [{"quantity": "Al 2p3/2 binding energy from the clean face's vacuum level, in eV", "methods_and_checks": ["Plane-wave PAW DFT in VASP 6.6.1, as the difference of total energies with and without a core hole, corrected on a surface for the hole's periodic images. Each functional takes the same structure, which r²SCAN+rVV10 in our DFT code relaxed, mostly from a learned potential's proposal. Each element's binding energies are tied to one measured line, so the functionals' agreement on their size shows little, and it's their changes between members that test them. The runs have a frozen core, and on our test molecules r²SCAN's 2p shifts of Al, Si, P and S were on average 6 to 7% larger than all-electron PySCF's, by up to 0.6 eV, and some metals' were off by as large a share or more. A small shift whose initial- and final-state parts nearly cancel can be off by a larger one. A member with unlike atoms of an element gives the sort that its note names. Unless the quantity names an element, that atom can be of another element from one member to the next, as the one that binds comes first. Outside metals each face has its own zero, its vacuum level, so a change of binding energy between faces includes that of their potentials, and spectra wouldn't show it as it stands. Members can differ in their site and coverage, and their own records have the known errors."], "members": [{"member": "bare Si(100), with buckled dimers (p(2×2))", "note": "2p3/2 of Al in C4H10Al, bonded to 2 C, and to 2 Si of the surface; its sort is unchecked against measurements", "r²SCAN": 77.15, "HSE06": 77.11, "PBEsol": 77.15}, {"member": "Si(100)-(2×1), with one Cl on each dimer atom", "note": "2p3/2 of Al in C4H10Al, bonded to 2 C, and to Cl of the surface; its sort is unchecked against measurements", "r²SCAN": 78.79, "HSE06": 78.79, "PBEsol": 78.65}, {"member": "Si(100)-(2×1), with one F on each dimer atom", "note": "2p3/2 of Al in C4H10Al, bonded to 2 C, and to 2 F of the surface; its sort is unchecked against measurements", "r²SCAN": 79.48, "HSE06": 79.49, "PBEsol": 79.31}], "agreement": {"margin": 0.1, "all methods": {"on_each_member's_sign": {"agree": 3, "disagree": 0}, "on_each_pair's_order": {"agree": 3, "disagree": 0}}, "HSE06 against r²SCAN": {"on_each_member's_sign": {"agree": 3, "disagree": 0}, "on_each_pair's_order": {"agree": 3, "disagree": 0}, "mean_difference": -0.01, "mean_absolute_difference_as_percent_of_the_mean_size": 0.0, "mean_absolute_difference_in_changes_between_members_as_percent_of_their_mean_size": 2.1}, "PBEsol against r²SCAN": {"on_each_member's_sign": {"agree": 3, "disagree": 0}, "on_each_pair's_order": {"agree": 3, "disagree": 0}, "mean_difference": -0.103, "mean_absolute_difference_as_percent_of_the_mean_size": 0.1, "mean_absolute_difference_in_changes_between_members_as_percent_of_their_mean_size": 7.3}}}, {"quantity": "shift from free AlEt3's Al bonded to 3 C, in eV", "methods_and_checks": ["Plane-wave PAW DFT in VASP 6.6.1, as the difference of total energies with and without a core hole, corrected on a surface for the hole's periodic images. Each functional takes the same structure, which r²SCAN+rVV10 in our DFT code relaxed, mostly from a learned potential's proposal. Each element's binding energies are tied to one measured line, so the functionals' agreement on their size shows little, and it's their changes between members that test them. The runs have a frozen core, and on our test molecules r²SCAN's 2p shifts of Al, Si, P and S were on average 6 to 7% larger than all-electron PySCF's, by up to 0.6 eV, and some metals' were off by as large a share or more. A small shift whose initial- and final-state parts nearly cancel can be off by a larger one. A member with unlike atoms of an element gives the sort that its note names. Unless the quantity names an element, that atom can be of another element from one member to the next, as the one that binds comes first. Outside metals each face has its own zero, its vacuum level, so a change of binding energy between faces includes that of their potentials, and spectra wouldn't show it as it stands. Members can differ in their site and coverage, and their own records have the known errors."], "members": [{"member": "bare Si(100), with buckled dimers (p(2×2))", "note": "2p3/2 of Al in C4H10Al, bonded to 2 C, and to 2 Si of the surface; counted from free AlEt3's Al bonded to 3 C; its sort is unchecked against measurements", "r²SCAN": -1.75, "HSE06": -1.77, "PBEsol": -1.73}, {"member": "Si(100)-(2×1), with one Cl on each dimer atom", "note": "2p3/2 of Al in C4H10Al, bonded to 2 C, and to Cl of the surface; counted from free AlEt3's Al bonded to 3 C; its sort is unchecked against measurements", "r²SCAN": -0.12, "HSE06": -0.08, "PBEsol": -0.22}, {"member": "Si(100)-(2×1), with one F on each dimer atom", "note": "2p3/2 of Al in C4H10Al, bonded to 2 C, and to 2 F of the surface; counted from free AlEt3's Al bonded to 3 C; its sort is unchecked against measurements", "r²SCAN": 0.57, "HSE06": 0.61, "PBEsol": 0.43}], "agreement": {"margin": 0.1, "all methods": {"on_each_member's_sign": {"agree": 2, "disagree": 0, "too_close_to_tell": 1}, "on_each_pair's_order": {"agree": 3, "disagree": 0}}, "HSE06 against r²SCAN": {"on_each_member's_sign": {"agree": 2, "disagree": 0, "too_close_to_tell": 1}, "on_each_pair's_order": {"agree": 3, "disagree": 0}, "mean_difference": 0.02, "mean_absolute_difference_as_percent_of_the_mean_size": 4.1, "mean_absolute_difference_in_changes_between_members_as_percent_of_their_mean_size": 2.6}, "PBEsol against r²SCAN": {"on_each_member's_sign": {"agree": 3, "disagree": 0}, "on_each_pair's_order": {"agree": 3, "disagree": 0}, "mean_difference": -0.0733, "mean_absolute_difference_as_percent_of_the_mean_size": 10.7, "mean_absolute_difference_in_changes_between_members_as_percent_of_their_mean_size": 6.9}}}, {"quantity": "C 1s binding energy from the clean face's vacuum level, in eV", "methods_and_checks": ["Plane-wave PAW DFT in VASP 6.6.1, as the difference of total energies with and without a core hole, corrected on a surface for the hole's periodic images. Each functional takes the same structure, which r²SCAN+rVV10 in our DFT code relaxed, mostly from a learned potential's proposal. Each element's binding energies are tied to one measured line, so the functionals' agreement on their size shows little, and it's their changes between members that test them. The runs have a frozen core, and on our test molecules r²SCAN's 2p shifts of Al, Si, P and S were on average 6 to 7% larger than all-electron PySCF's, by up to 0.6 eV, and some metals' were off by as large a share or more. A small shift whose initial- and final-state parts nearly cancel can be off by a larger one. A member with unlike atoms of an element gives the sort that its note names. Unless the quantity names an element, that atom can be of another element from one member to the next, as the one that binds comes first. Outside metals each face has its own zero, its vacuum level, so a change of binding energy between faces includes that of their potentials, and spectra wouldn't show it as it stands. Members can differ in their site and coverage, and their own records have the known errors."], "members": [{"member": "bare Si(100), with buckled dimers (p(2×2))", "note": "1s of C in C2H5, bonded to 2 H and C, and to Si of the surface; its sort is unchecked against measurements", "r²SCAN": 288.97, "HSE06": 288.97, "PBEsol": 288.99}, {"member": "Si(100)-(2×1), with one Cl on each dimer atom", "note": "1s of C in C2H5, bonded to 2 H and C, and to Si of the surface; its sort is unchecked against measurements", "r²SCAN": 288.97, "HSE06": 289.03, "PBEsol": 289.0}, {"member": "Si(100)-(2×1), with one F on each dimer atom", "note": "1s of C in C2H5, bonded to 2 H and C, and to Si of the surface; its sort is unchecked against measurements", "r²SCAN": 289.9, "HSE06": 289.99, "PBEsol": 289.94}], "agreement": {"margin": 0.1, "all methods": {"on_each_member's_sign": {"agree": 3, "disagree": 0}, "on_each_pair's_order": {"agree": 2, "disagree": 0, "too_close_to_tell": 1}}, "HSE06 against r²SCAN": {"on_each_member's_sign": {"agree": 3, "disagree": 0}, "on_each_pair's_order": {"agree": 2, "disagree": 0, "too_close_to_tell": 1}, "mean_difference": 0.05, "mean_absolute_difference_as_percent_of_the_mean_size": 0.0, "mean_absolute_difference_in_changes_between_members_as_percent_of_their_mean_size": 9.7}, "PBEsol against r²SCAN": {"on_each_member's_sign": {"agree": 3, "disagree": 0}, "on_each_pair's_order": {"agree": 2, "disagree": 0, "too_close_to_tell": 1}, "mean_difference": 0.03, "mean_absolute_difference_as_percent_of_the_mean_size": 0.0, "mean_absolute_difference_in_changes_between_members_as_percent_of_their_mean_size": 2.2}}}, {"quantity": "shift from free AlEt3's C bonded to 2 H, C and Al, in eV", "methods_and_checks": ["Plane-wave PAW DFT in VASP 6.6.1, as the difference of total energies with and without a core hole, corrected on a surface for the hole's periodic images. Each functional takes the same structure, which r²SCAN+rVV10 in our DFT code relaxed, mostly from a learned potential's proposal. Each element's binding energies are tied to one measured line, so the functionals' agreement on their size shows little, and it's their changes between members that test them. The runs have a frozen core, and on our test molecules r²SCAN's 2p shifts of Al, Si, P and S were on average 6 to 7% larger than all-electron PySCF's, by up to 0.6 eV, and some metals' were off by as large a share or more. A small shift whose initial- and final-state parts nearly cancel can be off by a larger one. A member with unlike atoms of an element gives the sort that its note names. Unless the quantity names an element, that atom can be of another element from one member to the next, as the one that binds comes first. Outside metals each face has its own zero, its vacuum level, so a change of binding energy between faces includes that of their potentials, and spectra wouldn't show it as it stands. Members can differ in their site and coverage, and their own records have the known errors."], "members": [{"member": "bare Si(100), with buckled dimers (p(2×2))", "note": "1s of C in C2H5, bonded to 2 H and C, and to Si of the surface; counted from free AlEt3's C bonded to 2 H, C and Al; its sort is unchecked against measurements", "r²SCAN": -0.39, "HSE06": -0.43, "PBEsol": -0.48}, {"member": "Si(100)-(2×1), with one Cl on each dimer atom", "note": "1s of C in C2H5, bonded to 2 H and C, and to Si of the surface; counted from free AlEt3's C bonded to 2 H, C and Al; its sort is unchecked against measurements", "r²SCAN": -0.39, "HSE06": -0.37, "PBEsol": -0.48}, {"member": "Si(100)-(2×1), with one F on each dimer atom", "note": "1s of C in C2H5, bonded to 2 H and C, and to Si of the surface; counted from free AlEt3's C bonded to 2 H, C and Al; its sort is unchecked against measurements", "r²SCAN": 0.54, "HSE06": 0.59, "PBEsol": 0.46}], "agreement": {"margin": 0.1, "all methods": {"on_each_member's_sign": {"agree": 3, "disagree": 0}, "on_each_pair's_order": {"agree": 2, "disagree": 0, "too_close_to_tell": 1}}, "HSE06 against r²SCAN": {"on_each_member's_sign": {"agree": 3, "disagree": 0}, "on_each_pair's_order": {"agree": 2, "disagree": 0, "too_close_to_tell": 1}, "mean_difference": 0.01, "mean_absolute_difference_as_percent_of_the_mean_size": 8.3, "mean_absolute_difference_in_changes_between_members_as_percent_of_their_mean_size": 9.7}, "PBEsol against r²SCAN": {"on_each_member's_sign": {"agree": 3, "disagree": 0}, "on_each_pair's_order": {"agree": 2, "disagree": 0, "too_close_to_tell": 1}, "mean_difference": -0.0867, "mean_absolute_difference_as_percent_of_the_mean_size": 19.7, "mean_absolute_difference_in_changes_between_members_as_percent_of_their_mean_size": 1.1}}}, {"quantity": "shift from free AlEt3's C bonded to 3 H and C, in eV", "methods_and_checks": ["Plane-wave PAW DFT in VASP 6.6.1, as the difference of total energies with and without a core hole, corrected on a surface for the hole's periodic images. Each functional takes the same structure, which r²SCAN+rVV10 in our DFT code relaxed, mostly from a learned potential's proposal. Each element's binding energies are tied to one measured line, so the functionals' agreement on their size shows little, and it's their changes between members that test them. The runs have a frozen core, and on our test molecules r²SCAN's 2p shifts of Al, Si, P and S were on average 6 to 7% larger than all-electron PySCF's, by up to 0.6 eV, and some metals' were off by as large a share or more. A small shift whose initial- and final-state parts nearly cancel can be off by a larger one. A member with unlike atoms of an element gives the sort that its note names. Unless the quantity names an element, that atom can be of another element from one member to the next, as the one that binds comes first. Outside metals each face has its own zero, its vacuum level, so a change of binding energy between faces includes that of their potentials, and spectra wouldn't show it as it stands. Members can differ in their site and coverage, and their own records have the known errors."], "members": [{"member": "bare Si(100), with buckled dimers (p(2×2))", "note": "1s of C in C2H5, bonded to 3 H and C; counted from free AlEt3's C bonded to 3 H and C; its sort is unchecked against measurements", "r²SCAN": -0.76, "HSE06": -0.77, "PBEsol": -0.86}, {"member": "Si(100)-(2×1), with one Cl on each dimer atom", "note": "1s of C in C2H5, bonded to 3 H and C; counted from free AlEt3's C bonded to 3 H and C; its sort is unchecked against measurements", "r²SCAN": -0.85, "HSE06": -0.82, "PBEsol": -0.93}, {"member": "Si(100)-(2×1), with one F on each dimer atom", "note": "1s of C in C2H5, bonded to 3 H and C; counted from free AlEt3's C bonded to 3 H and C; its sort is unchecked against measurements", "r²SCAN": 0.0, "HSE06": 0.05, "PBEsol": -0.05}], "agreement": {"margin": 0.1, "all methods": {"on_each_member's_sign": {"agree": 2, "disagree": 0, "too_close_to_tell": 1}, "on_each_pair's_order": {"agree": 2, "disagree": 0, "too_close_to_tell": 1}}, "HSE06 against r²SCAN": {"on_each_member's_sign": {"agree": 2, "disagree": 0, "too_close_to_tell": 1}, "on_each_pair's_order": {"agree": 2, "disagree": 0, "too_close_to_tell": 1}, "mean_difference": 0.0233, "mean_absolute_difference_as_percent_of_the_mean_size": 5.6, "mean_absolute_difference_in_changes_between_members_as_percent_of_their_mean_size": 7.1}, "PBEsol against r²SCAN": {"on_each_member's_sign": {"agree": 2, "disagree": 0, "too_close_to_tell": 1}, "on_each_pair's_order": {"agree": 2, "disagree": 0, "too_close_to_tell": 1}, "mean_difference": -0.0767, "mean_absolute_difference_as_percent_of_the_mean_size": 14.3, "mean_absolute_difference_in_changes_between_members_as_percent_of_their_mean_size": 5.9}}}, {"quantity": "shift from the substrate's own line, of a surface atom that the species has changed, in eV", "methods_and_checks": ["Plane-wave PAW DFT in VASP 6.6.1, as the difference of total energies with and without a core hole, corrected on a surface for the hole's periodic images. Each functional takes the same structure, which r²SCAN+rVV10 in our DFT code relaxed, mostly from a learned potential's proposal. Each element's binding energies are tied to one measured line, so the functionals' agreement on their size shows little, and it's their changes between members that test them. The runs have a frozen core, and on our test molecules r²SCAN's 2p shifts of Al, Si, P and S were on average 6 to 7% larger than all-electron PySCF's, by up to 0.6 eV, and some metals' were off by as large a share or more. A small shift whose initial- and final-state parts nearly cancel can be off by a larger one. A member with unlike atoms of an element gives the sort that its note names. Unless the quantity names an element, that atom can be of another element from one member to the next, as the one that binds comes first. Outside metals each face has its own zero, its vacuum level, so a change of binding energy between faces includes that of their potentials, and spectra wouldn't show it as it stands. Members can differ in their site and coverage, and their own records have the known errors."], "members": [{"member": "bare Si(100), with buckled dimers (p(2×2))", "note": "2p3/2 of surface Si bonded to 3 Si, and to C of the species; its sort is unchecked against measurements", "r²SCAN": 0.15, "HSE06": 0.17, "PBEsol": 0.12}, {"member": "Si(100)-(2×1), with one Cl on each dimer atom", "note": "2p3/2 of surface Si bonded to 3 Si, and to C of the species; its sort is unchecked against measurements", "r²SCAN": -0.02, "HSE06": -0.02, "PBEsol": -0.04}, {"member": "Si(100)-(2×1), with one F on each dimer atom", "note": "2p3/2 of surface Si bonded to 3 Si, and to C of the species; its sort is unchecked against measurements", "r²SCAN": 0.06, "HSE06": 0.05, "PBEsol": 0.05}], "agreement": {"margin": 0.1, "all methods": {"on_each_member's_sign": {"agree": 1, "disagree": 0, "too_close_to_tell": 2}, "on_each_pair's_order": {"agree": 1, "disagree": 0, "too_close_to_tell": 2}}, "HSE06 against r²SCAN": {"on_each_member's_sign": {"agree": 1, "disagree": 0, "too_close_to_tell": 2}, "on_each_pair's_order": {"agree": 1, "disagree": 0, "too_close_to_tell": 2}, "mean_difference": 0.00333, "mean_absolute_difference_as_percent_of_the_mean_size": null, "mean_absolute_difference_in_changes_between_members_as_percent_of_their_mean_size": 17.6}, "PBEsol against r²SCAN": {"on_each_member's_sign": {"agree": 1, "disagree": 0, "too_close_to_tell": 2}, "on_each_pair's_order": {"agree": 1, "disagree": 0, "too_close_to_tell": 2}, "mean_difference": -0.02, "mean_absolute_difference_as_percent_of_the_mean_size": null, "mean_absolute_difference_in_changes_between_members_as_percent_of_their_mean_size": 11.8}}}]}